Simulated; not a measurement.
{"formula": "KHICl", "space_group": "Pm", "property": "one free layer's structure and bands, and the energy to peel it off the crystal", "method": {"name": "r²SCAN+rVV10, with HSE06 for the gap that is marked so", "program": "dft", "known_error": "In our tests its exfoliation energies lay within the wide scatter of measurements for three crystals and 35% under the one measurement for a fourth, the gaps of 11 monolayers were on average a fifth narrower than tunnelling spectra give on a substrate (which itself narrows them), and the ionisation energies of three dichalcogenides were within 0.15 eV of the usual values on a substrate, so that with the narrow gaps their affinities came out 0.4 to 0.6 eV too large, while wide-gap BN's ionisation energy was 1.5 eV too small. Those tests were all without HSE06."}, "notes": ["Energies are for each Å² that the layer has in the crystal.", "The layers touch through hydrogen atoms and may be held by hydrogen bonds, which hold none of the crystals in our tests.", "The layer is polar, so its ionisation energies and affinities are for its lower face and then its upper one, by the heights in its structure.", "The layer's other figures leave out spin–orbit coupling.", "The shortest contact between the crystal's layers is H–I.", "The layer was relaxed with about 14 Å of vacuum between its images, keeping its symmetry, and wasn't tested for distortions or unstable vibrations. Its cell is converged to about 0.3% by its stress, with any steps made between relaxations in fixed cells.", "The space group and the ground state are the bulk crystal's, as are the sizes of the errors in the later notes, though their warnings about the method hold for the layer too.", "The remaining notes are on the crystal's structure and ground state.", "The gap of a halide in r²SCAN+rVV10 is typically 25 to 35% too narrow, by our tests.", "With spin–orbit coupling a gap in r²SCAN+rVV10 is usually too narrow, so it needn't be nearer the real one than the gap without."], "caution": "Some of these results are doubtful; see the notes after them.", "values": {"exfoliation_energy_meV_per_Å2": 9.9, "exfoliation_energy_meV_per_atom": 55, "exfoliation_energy_without_relaxing_the_layer_meV_per_Å2": 33.8, "layer_band_gap_eV": 5.05, "layer_gap_is_direct": true, "layer_valence_top_at": "Γ", "layer_conduction_bottom_at": "Γ", "layer_band_gap_hse06_eV": 5.35, "layer_band_gap_with_spin_orbit_eV": 4.83, "layer_ionisation_energy_eV": [6.59, 6.66], "layer_electron_affinity_eV": [1.54, 1.61], "layer_step_in_vacuum_level_eV": 0.07, "layer_magnetic_order": "none", "layer_thickness_between_outermost_nuclei_Å": 3.09, "layer_strain_when_freed_percent": {"least": 2.1, "greatest": 3.5}, "layer_spacing_in_the_crystal_Å": 6.41, "shortest_contact_between_layers_Å": 2.28}, "structure": {"free_layer": {"layer_group_in_its_standard_setting": "pm11", "cell": {"a": 4.688, "b": 4.951, "gamma": 90.0}, "columns": ["element", "x", "y", "height_Å"], "atoms": [["K", 0.0, 0.1517, 0.744], ["H", 0.5, 0.8483, -0.503], ["I", 0.5, 0.6424, 1.545], ["Cl", 0.5, 0.0219, -1.545]], "relaxed_in": "r²SCAN+rVV10"}, "bulk_crystal": {"cell": {"a": 4.782, "b": 4.591, "c": 6.5, "beta": 99.71}, "sites": [["K", "1a", 0, 0, 0], ["H", "1b", 0.1542, 0.5, 0.5172], ["I", "1b", 0.4577, 0.5, 0.8286], ["Cl", "1b", 0.9532, 0.5, 0.3441]], "relaxed_in": "r²SCAN+rVV10", "starting_structure": "a calculated one from the Alexandria database"}}, "ground_state": {"method": "r²SCAN+rVV10", "program": "dft", "energy_above_hull_meV_per_atom": 57, "magnetic_order": "none"}, "notes_on_the_results": {"notes": ["The layer changes its shape when it's freed, with atoms moving by up to 1.8 Å.", "Where the edges lie is less sure than the gap, since other valleys may come close.", "In HSE06, by the DFT code, at the same positions and without spin–orbit coupling or a dipole correction, the layer's gap is 5.35 eV, direct or nearly so. The crystal's gap in HSE06 is 4.99 eV.", "In the DFT code's r²SCAN+rVV10, with no dipole correction, the layer's gap is 4.83 eV with spin–orbit coupling and 5.05 eV without."]}, "run_times": {"this_property": ["r²SCAN+rVV10 single point, 15 runs (4 atoms): from 5 s (5×5×5 k-mesh) to 11 s (25 k-points, cell with vacuum) on 4 vCPUs, summing to 1.9 min.", "r²SCAN+rVV10 relaxation in a fixed cell, 8 runs (4 atoms): from 6 s (25 k-points, cell with vacuum, 2 steps) to 39 s (25 k-points, cell with vacuum, 17 steps) on 4 vCPUs, summing to 2.3 min.", "r²SCAN+rVV10 single point with band energies, 4 runs (4 atoms, cell with vacuum): from 12 s (24 k-points, bands at 10 k-points) to 22 s (24 k-points, bands at 68 k-points) on 4 vCPUs, summing to 60 s.", "HSE06 single point with band energies, 2 runs (4 atoms): 5 s (40 k-points, bands at 3 k-points) and 6 s (18 k-points, bands at 1 k-point, cell with vacuum) on 16 vCPUs (AMD EPYC).", "r²SCAN+rVV10+SOC single point with band energies, 2 runs (4 atoms, 16 k-points, cell with vacuum): 7 s (bands at 13 k-points) and 9 s (with a search for the band edges over many further k-points) on 16 vCPUs (Intel Xeon).", "Together these used 28 vCPU-minutes."]}}